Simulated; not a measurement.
{"formula": "Ba3Al3P5", "space_group": "R-3c", "property": "band gap under pressure", "method": {"name": "r²SCAN+rVV10, from cells of slightly less and more volume with the shape and atoms relaxed, at 0 K", "program": "dft", "known_error": "In our tests of r²SCAN on nine mostly stiff crystals without moments, the gap's dE/d ln V was on average 1.0 eV from the measured one and its dE/dP 7 meV per GPa, though a soft crystal's error per GPa can be many times that."}, "notes": ["The remaining notes are on the crystal's structure and ground state.", "The gap in r²SCAN+rVV10 is typically 20 to 30% too narrow, by our tests."], "caution": "Some of these results are doubtful; see the notes after them.", "structure": {"cell": {"a": 14.593, "c": 29.032}, "sites": [["Ba", "6a", 0, 0, 0.25], ["Ba", "12c", 0, 0, 0.1006], ["Ba", "36f", 0.0231, 0.473, 0.3262], ["Al", "18e", 0.2704, 0, 0.25], ["Al", "36f", 0.0311, 0.4763, 0.0485], ["P", "18e", 0.6347, 0, 0.25], ["P", "36f", 0.0416, 0.2269, 0.9303], ["P", "36f", 0.0634, 0.2018, 0.3116]], "relaxed_in": "r²SCAN+rVV10", "starting_structure": "a measured one from the Crystallography Open Database"}, "values": {"gap_slope_with_pressure_meV_per_GPa": -27.0, "gap_slope_with_log_volume_eV": 1.22, "least_direct_gap_slope_with_log_volume_eV": 0.84, "hydrostatic_bulk_modulus_GPa": 45.2}, "ground_state": {"method": "r²SCAN+rVV10", "program": "dft", "energy_above_hull_meV_per_atom": 0, "band_gap_eV": 1.72, "magnetic_order": "none"}, "notes_on_the_results": {"notes": ["With 2% less and more volume (steps of 0.02 in ln V), and the shape and atoms relaxed, the pressure changes by +0.94 and −0.87 GPa, which is a bulk modulus of 45.2 GPa. Each 1% of volume changes a by 0.35% and c by 0.30%.", "The r²SCAN+rVV10 gap changes by −25 meV when squeezed and by +24 meV when stretched, so dE/d ln V is 1.22 eV and dE/dP is −27.0 meV per GPa.", "The least direct gap changes by −18 meV when squeezed and by +16 meV when stretched, so its dE/d ln V is 0.84 eV and its dE/dP is −18.7 meV per GPa.", "A slope of under 1 eV in the volume is within the method's error, so even its sign is unsure."]}, "run_times": {"this_property": ["r²SCAN+rVV10 relaxation in a fixed cell, 5 runs (66 atoms, 3×3×3 k-mesh): from 33 s (1 step) to 74 s (5 steps) on 16 vCPUs (AMD EPYC), summing to 4.7 min.", "r²SCAN+rVV10 single point with band energies, 3 runs (66 atoms, 9 k-points, bands at 10 k-points): 25 to 26 s each on 16 vCPUs (AMD EPYC), summing to 77 s.", "Together these used 96 vCPU-minutes."]}}